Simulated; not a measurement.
{"formula": "InTaO4", "space_group": "P2/c", "property": "relaxed structure and ground state", "method": {"name": "AM05", "program": "VASP 6.6.1", "in_general": "The crystal is relaxed with density functional theory in VASP, a plane-wave PAW code, using AM05, a GGA functional, with spin. DFT starts from a learned potential's guess (PET-MAD or PET-OMat) where that lies near the starting structure, and from the starting structure too where the guess goes far. A few collinear magnetic orders are tried wherever a moment survives, and the relaxation keeps the starting symmetry unless such an order lowers it. All this is at 0 K, for perfectly ordered crystals, without zero-point energy, spin–orbit coupling, a Hubbard U or long-range dispersion forces. VASP gives the energies, forces and stresses, and our own optimiser moves the atoms and the cell, with the stress corrected for the finite cutoff."}, "structure": {"cell": {"a": 4.839, "b": 5.813, "c": 5.166, "beta": 91.27}, "sites": [["In", "2e", 0, 0.1758, 0.25], ["Ta", "2f", 0.5, 0.6714, 0.25], ["O", "4g", 0.2402, 0.1215, 0.5996], ["O", "4g", 0.2863, 0.3967, 0.0644]], "relaxed_in": "AM05", "starting_structure": "a measured one from the Crystallography Open Database", "before_relaxation": {"space_group": "P2/c", "cell": {"a": 4.83, "b": 5.775, "c": 5.157, "beta": 91.43}, "sites": [["In", "2e", 0, 0.1784, 0.25], ["Ta", "2f", 0.5, 0.674, 0.25], ["O", "4g", 0.2398, 0.1191, 0.5986], ["O", "4g", 0.2848, 0.397, 0.0632]]}}, "values": {"volume_Å3_per_atom": 12.11, "density_g_per_cm3": 8.22, "band_gap_eV": 3.64, "least_direct_gap_eV": 3.84, "magnetic_order": "none"}, "measured": ["Measured at an unlisted temperature: a = 4.830 Å, b = 5.775 Å, c = 5.157 Å and β = 91.43° (Malingowski et al., Inorganic Chemistry, 2012; COD 4329321). The relaxed volume is 1.0% larger. In the measured cell, the relaxed fractional coordinates put every atom within 0.02 Å of its measured place."], "notes_on_the_results": {"notes": ["Relaxed InTaO₄: space group P2/c, 12 atoms in the primitive cell, 12.11 Å³ per atom, 8.22 g/cm³", "Neighbours: In has 6 O (2 at 2.13, 2 at 2.15 and 2 at 2.23 Å) [InO₆ octahedron, angles 79 to 106°]. Ta has 6 O (2 at 1.90, 2 at 1.98 and 2 at 2.12 Å) [TaO₆ octahedron, uneven bonds, angles 75 to 101°]. O1 has 1 Ta at 1.90 Å and 2 In at 2.15 and 2.23 Å. O2 has 2 Ta at 1.98 and 2.12 Å and 1 In at 2.13 Å. The shortest Ta–Ta distance is 3.26 Å, In–In 3.29 Å and In–Ta 3.61 Å.", "Elemental O couldn't be calculated in AM05, so there is no formation energy.", "Magnetism: no moments survive from a start with parallel spins.", "Band gap (AM05): 3.64 eV, indirect, from a point near k = (0.34, 0, −0.27) to a point near k = (0.15, 0, 0.47). The least direct gap is 3.84 eV, at a point near k = (0.07, 0.03, 0.38). Here k is in the reciprocal axes of the conventional cell."]}, "run_times": {"this_calculation": ["VASP, AM05 single point, 2 runs (12 atoms): 45 s (36 k-points, spin-polarised, light settings) and 5.3 min (150 k-points) on 16 vCPUs.", "The learned potential PET-OMat, finite-difference Hessian to precondition DFT's relaxation (12 atoms): 8 s on 4 vCPUs (Intel Xeon).", "VASP, AM05 relaxation (12 atoms, 36 k-points, 3 steps): 6.5 min on 16 vCPUs (AMD EPYC).", "VASP, AM05 single point with band energies (12 atoms, 72 k-points, bands at 199 k-points): 6.5 min on 16 vCPUs (Intel Xeon).", "Together these used 5.1 vCPU-hours."]}}